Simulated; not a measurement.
{"formula": "Ti6FeNi", "space_group": "I4/mmm", "property": "relaxed structure and formation energy", "method": {"name": "r²SCAN", "program": "dft", "known_error": "On magnetic metals in our tests, it missed measured formation enthalpies by 0.08 eV per atom and volumes by 2% on average. Its competing phases and elements may have used any of our builds. Put on one zero, their energies agreed within 0.13 meV per atom in nine of ten, but about one magnetic run in fifty ended in another state."}, "notes": ["A learned potential took the relaxation's first steps, and DFT finished it. No distortion of lower symmetry was looked for, except any that an order of spins or orbitals brings, so the crystal may be unstable against one.", "The hull is built from a list of measured and predicted phases of these elements, in the same method. Most of those were relaxed by a learned potential and then loosely by DFT, which in a few left the potential's cell as it was.", "In our tests the cohesive energies of 22 transition metals missed by 0.4 eV per atom on average, and a compound carries its elements' errors in proportion.", "The states at the Fermi level are averaged over about 0.1 eV.", "A label such as Ti1 counts that element's sites, in the structure's order.", "The formation energy is relative to ω-Ti (lower in r²SCAN than its usual form), ferromagnetic bcc Fe and ferromagnetic fcc Ni.", "Our list of phases has no other structure of this formula, so none was compared.", "r²SCAN puts the magnetic metals Cr, Fe and Co too low in energy beside many of their compounds, so one that has been made can seem unstable, most of all where that element is among its competing phases. In our tests, the formation energies of CoSb, Co₂P, Zr₂Co, HfCo₂, FeGe, FeSi and Cr₃Si lay about 0.1 to 0.2 eV per atom above measured ones, but those of Pt's alloys with Cr or Fe (CrPt₃, FePt, FePt₃ and Fe₃Pt) lay about as far below.", "r²SCAN can give a metal moments that are too large, or that the real one lacks, and can choose the wrong order."], "caution": "Some of these results are doubtful; see the notes after them.", "structure": {"cell": {"a": 4.221, "c": 13.592}, "sites": [["Ti", "4e", 0, 0, 0.248], ["Ti", "8g", 0, 0.5, 0.1097], ["Fe", "2a", 0, 0, 0], ["Ni", "2b", 0, 0, 0.5]], "relaxed_in": "r²SCAN", "before_relaxation": {"source": "a calculated one from the Alexandria database", "space_group": "I4/mmm", "cell": {"a": 4.233, "c": 13.514}, "sites": [["Ti", "4e", 0, 0, 0.2489], ["Ti", "8g", 0, 0.5, 0.1104], ["Fe", "2a", 0, 0, 0], ["Ni", "2b", 0, 0, 0.5]]}}, "values": {"formation_energy_eV_per_atom": -0.109, "energy_above_hull_meV_per_atom": 53, "cohesive_energy_eV_per_atom": 4.79, "band_gap_eV": 0.0, "states_at_fermi_level_per_eV_per_atom": 0.94, "unenhanced_sommerfeld_coefficient_mJ_per_K2_per_mol_of_atoms": 2.22, "density_g_per_cm3": 5.51, "volume_Å3_per_atom": 15.13, "magnetic_order": "antiferromagnetic", "kind_of_order_is_decided_in_this_method": false, "net_moment_μB_per_formula_unit": 0.0, "dimensions_of_bonding": 3, "is_polar": false, "nearest_neighbours_Å": {"Ti–Fe": 2.58, "Ti–Ni": 2.58, "Ti–Ti": 2.83}, "neighbours": {"Ti1": "12 Ti (4 at 2.83, 4 at 2.86 and 4 at 2.99 Å)", "Ti2": "2 Fe at 2.58 Å, 2 Ni at 2.58 Å and 9 Ti (2 at 2.83, 2 at 2.86 and 5 at 2.98 Å)", "Fe": "8 Ti at 2.58 Å and 4 Ni at 2.98 Å", "Ni": "8 Ti at 2.58 Å and 4 Fe at 2.98 Å"}, "lowest_mixture_of_other_formulas": [{"formula": "Ti2Ni", "space_group": "Fd-3m", "share_of_atoms": 0.375, "formation_energy_eV_per_atom": -0.28, "structure_is_from": "the Materials Project"}, {"formula": "Ti", "share_of_atoms": 0.375}, {"formula": "TiFe", "space_group": "Pm-3m", "share_of_atoms": 0.25, "formation_energy_eV_per_atom": -0.228, "structure_is_from": "the Materials Project"}], "energy_above_that_mixture_meV_per_atom": 53}, "notes_on_the_results": {"notes": ["The magnetic order is undecided, since the lowest states are too close to rank with confidence."]}, "run_times": {"relaxation_and_ground_state": ["The learned potential PET-OMat, first guess at the structure, which DFT may not use (8 atoms): 7 s on 4 vCPUs (Intel Xeon).", "r²SCAN single point, 14 runs: from 11 s (8 atoms, 72 k-points, spin-polarised) to 64 s (16 atoms, 196 k-points, spin-polarised, light settings) on 4 vCPUs, summing to 5.9 min.", "r²SCAN single point, 10 runs (spin-polarised): from 14 s (16 atoms, 200 k-points, light settings) to 64 s (16 atoms, 288 k-points, light settings) on 16 vCPUs (AMD EPYC), summing to 4.8 min.", "r²SCAN relaxation, 4 runs (spin-polarised): from 14 s (8 atoms, 400 k-points, 5 steps) to 36 s (16 atoms, 392 k-points, 5 steps) on 16 vCPUs (AMD EPYC), summing to 83 s.", "r²SCAN single point, 3 runs (8 atoms, spin-polarised, light settings): from 2.8 min (392 k-points) to 4.1 min (400 k-points) on 4 vCPUs (AMD EPYC), summing to 11 min.", "r²SCAN single point with band energies (16 atoms, 392 k-points, bands at 111 k-points, spin-polarised): 38 s on 16 vCPUs (AMD EPYC).", "Together these used 2.9 vCPU-hours."]}}